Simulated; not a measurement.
{"formula": "ZnPd3O6", "space_group": "Cmmm", "property": "spin–orbit splittings at the band edges", "method": {"name": "r²SCAN with spin–orbit coupling", "program": "dft", "known_error": "In our tests on 11 semiconductors with no atom heavier than tellurium, r²SCAN's split-off energies were typically 5% under the measured ones (in Carrier and Wei, arXiv:cond-mat/0403409), while its gaps are usually too narrow, and its spin splittings have had only one test against measurement (Sakano et al., arXiv:1205.3005)."}, "notes": ["The bands, and so the gap, were made self-consistent with spin–orbit coupling, with no atom moved.", "The crystal has an inversion, which with time reversal keeps every level twofold, so no band's spins are split.", "Coordinates of k are in the reciprocal axes of the conventional cell.", "The remaining notes are on the crystal's structure and ground state.", "The gap of an oxide of Zn, Cd, In or tetravalent Sn in r²SCAN is often half the real one."], "values": {"r²SCAN_gap_without_the_coupling_eV": 0.29, "r²SCAN_gap_with_the_coupling_eV": 0.28, "valence_top_at": "zone-boundary point k = (0, 1, 0.5)", "conduction_bottom_at": "zone-boundary point k = (0, 0, 0.5)", "valence_spin_splitting_meV": 0, "valence_spin_splitting_coefficient_α_eV_Å": 0, "conduction_spin_splitting_meV": 0, "conduction_spin_splitting_coefficient_α_eV_Å": 0}, "structure": {"cell": {"a": 7.117, "b": 9.905, "c": 3.112}, "sites": [["Zn", "2a", 0, 0, 0], ["Pd", "2b", 0.5, 0, 0], ["Pd", "4f", 0.25, 0.25, 0.5], ["O", "4j", 0, 0.15, 0.5], ["O", "8p", 0.2085, 0.3731, 0]], "relaxed_in": "r²SCAN", "starting_structure": "a calculated one from the Open Quantum Materials Database"}, "ground_state": {"method": "r²SCAN", "program": "dft", "energy_above_hull_meV_per_atom": 0, "magnetic_order": "none"}, "notes_on_the_results": {"notes": ["Without the coupling, neither edge is a threefold level that lies clear of the other bands, so no split-off energy is given."]}, "run_times": {"this_property": ["r²SCAN+SOC single point with band energies (10 atoms, 144 k-points, with a search for the band edges over many further k-points): 10 s on 16 vCPUs (AMD EPYC)."]}}